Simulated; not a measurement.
{"formula": "Au2HfIn", "space_group": "Fm-3m", "property": "electron–phonon coupling and superconductivity", "method": {"name": "Harmonic phonons and their coupling to the electrons by linear response in PBEsol, with spin–orbit coupling, and then the isotropic Eliashberg equations, with an assumed μ* of 0.13, the conventional value (arXiv:cond-mat/9604124), which we take at the phonons' root mean square energy", "program": "dft", "known_error": "In our tests on 11 heavy superconductors it gave 0.4 to 3.4 times the measured transition temperatures, and typically 0.8 times."}, "notes": ["The mesh of phonons stands for a supercell 12 Å wide. The electrons' smearing of 0.4 eV, with which the phonons were calculated, can hide a weak charge-density wave. For the sums over the Fermi surface, the phonons and their coupling were interpolated onto a much denser mesh.", "Our own script gets the gap at 0 K, which is Δ and not 2Δ, from the isotropic transition by Mitrović's fit, the coherence length from that gap, and the penetration depth from λ and the plasma energy, as means over directions for a crystal without defects.", "It's in PBEsol since we don't run r²SCAN's linear response with spin–orbit coupling."], "caution": "Some of these results are doubtful; see the notes after them.", "values": {"electron_phonon_coupling_lambda": 0.51, "lambda_by_the_element_that_moves": {"Au": 0.33, "Hf": 0.1, "In": 0.08}, "three_lowest_branches_share_of_lambda_percent": 60, "most_strongly_coupled_share_of_the_zone_that_gives_half_of_lambda_percent": 39, "superconducting_temperature_K": 0.5, "superconducting_temperature_at_other_mu_star_K": {"0.10": 0.85, "0.16": 0.26}, "superconducting_temperature_anisotropic_K": 0.5, "superconducting_temperature_by_mcmillans_formula_K": 0.58, "superconducting_temperature_by_allen_and_dynes_formula_K": 0.59, "superconducting_gap_meV": 0.076, "london_penetration_depth_nm": 43, "coherence_length_nm": 1600, "sommerfeld_coefficient_with_phonon_enhancement_mJ_per_K2_per_mol_of_formula_units": 4.1, "states_of_both_spins_at_fermi_level_per_eV_per_atom": 0.29, "plasma_energy_eV": 5.6, "root_mean_square_fermi_speed_1e6_m_per_s": 0.88, "coupling_weighted_logarithmic_mean_phonon_energy_meV": 6.3, "coupling_weighted_root_mean_square_phonon_energy_meV": 8.2, "lambda_times_mean_square_phonon_energy_meV2": 34, "phonon_energy_below_which_half_of_lambda_lies_meV": 5.8, "highest_phonon_energy_meV": 19}, "structure": {"cell": {"a": 6.736}, "sites": [["Au", "8c", 0.25, 0.25, 0.25], ["Hf", "4a", 0, 0, 0], ["In", "4b", 0.5, 0.5, 0.5]], "relaxed_in": "r²SCAN", "starting_structure": "a calculated one from the Materials Project"}, "ground_state": {"method": "r²SCAN", "program": "dft", "energy_above_hull_meV_per_atom": 66, "magnetic_order": "none"}, "notes_on_the_results": {"notes": ["The values aren't for the structure given, but for the one to which it relaxes again in PBEsol without spin–orbit coupling, where its volume is 1.9% smaller.", "The anisotropic transition temperature is from equations that let the gap vary over the Fermi surface, and follow the density of states away from the Fermi level. At a quarter of that temperature, the middle 90% of the states at the Fermi level have gaps of 0.065 to 0.089 meV, a spread of 32% of their mean. With a transition under 1 K, that spread is unsure, and isn't among the values.", "With an eighth of the points on the mesh for the Fermi surface, λ comes out within 1%, and the transition within 0.1 K. The full mesh's density of states is within 3% of the converged one. The phonons' own mesh wasn't refined. At q = (0.5, 0.5, 0.5) in the reciprocal axes of the cell that is given, where a distortion would double the primitive cell, the phonons are merely interpolated, so an instability there could be missed."]}, "run_times": {"this_property": ["PBEsol single point (4 atoms, 5×5×5 k-mesh): 4 s on 4 vCPUs (AMD EPYC).", "PBEsol relaxation, 2 runs (4 atoms): 6 s (8×8×8 k-mesh, 5 steps) and 11 s (14×14×14 k-mesh, 4 steps) on 4 vCPUs (AMD EPYC).", "PBEsol+SOC DFPT electron–phonon coupling with its ground state, Boltzmann resistivity and Eliashberg equations (4 atoms, 432 k-points, 16-point q-mesh, 16,000-point fine k- and q-mesh): 58 min on 60 vCPUs (Intel Xeon).", "Together these used 58 vCPU-hours."]}}